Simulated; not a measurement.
{"formula": "V2CrSi", "space_group": "P4_2/mmc", "property": "magnetic ground state among collinear orders", "method": {"name": "r²SCAN", "program": "dft", "known_error": "On metals of V to Ni other than oxides and halides in our tests, it told rightly whether a magnet has a net moment or is an antiferromagnet in 82 of 96, made strong magnets' net moments 14% too large on average, and gave moments to 13 of 22 that have no magnetic order. Its competing phases and elements may have used any of our builds. Put on one zero, their energies agreed within 0.13 meV per atom in nine of ten, but about one magnetic run in fifty ended in another state."}, "notes": ["The moments are spins alone, and a site's is that within a sphere whose radius is about 0.4 of its atom's shortest bond.", "Plain r²SCAN's moments in the antiferromagnetic metals that we tested were about right where the measured ones are large, but 1 to 2 μB too high where those are about 2 μB or less. Plain r²SCAN also gives moments, small or large, to many metals that have no magnetic order."], "caution": "Some of these results are doubtful; see the notes after them.", "values": {"magnetic_order": "antiferromagnetic", "kind_of_order_is_decided_in_this_method": true, "net_moment_μB_per_formula_unit": 0.0, "site_moments_μB": {"Cr": [1.26, -1.26]}, "list_of_orders": [{"order": "the ground state's order (spins opposed in all of the Cr–Cr pairs at 2.31 Å, all at 4.59 Å and none at 4.63 Å)", "energy_meV_per_magnetic_atom": -7.3}, {"order": "spins opposed in all of the Cr–Cr pairs at 2.31 Å, none at 4.59 Å and none at 4.63 Å (0.8 μB on Cr)", "energy_meV_per_magnetic_atom": -4.2}, {"order": "no moments", "energy_meV_per_magnetic_atom": 0}]}, "structure": {"cell": {"a": 4.61, "c": 4.636}, "sites": [["V", "4j", 0.249, 0, 0], ["Cr", "2f", 0.5, 0.5, 0.25], ["Si", "2c", 0, 0.5, 0]], "relaxed_in": "r²SCAN", "starting_structure": "a calculated one from the Open Quantum Materials Database"}, "ground_state": {"method": "r²SCAN", "program": "dft", "energy_above_hull_meV_per_atom": 0}, "notes_on_the_results": {"notes": ["By their coarse meshes of k-points, the list's energies can be several meV off.", "Spins are opposed in all of the Cr–Cr pairs at 2.32 Å. The spins form alternating (112) layers, 1.9 Å apart.", "This is the lowest state found from 19 collinear starts. The list's distances and energies, per Cr, are from rougher runs with fewer k-points, on the structure relaxed from parallel spins. With the two compared states relaxed and with the full k-points, this state lies 9.9 meV per Cr below the state without moments."]}}